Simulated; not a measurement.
{"formula": "Mg8Au2Sn", "space_group": "Cm", "property": "relaxed structure and formation energy", "method": {"name": "r²SCAN", "program": "our DFT code", "known_error": "On alloys and other crystals with few anions or none in our tests, it missed measured formation enthalpies by 0.05 eV per atom and volumes by 1.5% on average. Its competing phases and elements may have used any of our builds. Put on one zero, their energies agreed within 0.13 meV per atom in nine of ten, but about one magnetic run in fifty ended in another state."}, "notes": ["The values with spin–orbit coupling rest on a further run, with no atom moved. All the others leave it out. In our tests on six compounds, our DFT code and VASP differed by 0.01 eV per atom on average in the coupling's effect on the formation energy.", "The hull is built from a list of measured and predicted phases of these elements, in the same method. Most of those were relaxed by a learned potential and then loosely by DFT, which in a few left the potential's cell as it was.", "In our tests the cohesive energies of 22 transition metals missed by 0.4 eV per atom on average, and a compound carries its elements' errors in proportion.", "The states at the Fermi level are averaged over about 0.1 eV.", "A label such as Mg1 counts that element's sites, in the structure's order.", "The crystal's structure is within 0.1 Å of space group Imm2.", "The formation energy is relative to hcp Mg, fcc Au and grey Sn.", "Our list of phases has no other structure of this formula, so none was compared.", "r²SCAN puts grey tin, the reference for Sn, about 0.1 eV per atom too far below white tin, the metal (against the real difference in Mehl et al., arXiv:2010.07168). So a metal's formation energy can be about 0.1 eV too high for each Sn atom, as our fit to measured intermetallics also finds, with a wide scatter. That changes its energy above the hull only where elemental Sn is a competing phase."], "values": {"formation_energy_eV_per_atom": -0.312, "energy_above_hull_meV_per_atom": 74, "cohesive_energy_eV_per_atom": 2.48, "band_gap_eV": 0.0, "states_at_fermi_level_per_eV_per_atom": 0.3, "unenhanced_sommerfeld_coefficient_mJ_per_K2_per_mol_of_atoms": 0.7, "density_g_per_cm3": 5.17, "volume_Å3_per_atom": 20.65, "magnetic_order": "none", "formation_energy_with_spin_orbit_eV_per_atom": -0.325, "band_gap_with_spin_orbit_eV": 0.0, "states_at_fermi_level_with_spin_orbit_per_eV_per_atom": 0.28, "dimensions_of_bonding": 3, "is_polar": true, "nearest_neighbours_Å": {"Mg–Au": 2.73, "Mg–Sn": 2.88}, "neighbours": {"Mg1 and Mg5": "3 Au at 2.76 to 2.79 Å and 7 Mg at 2.97 to 3.24 Å", "Mg2 and Mg4": "3 Au at 2.88 to 3.03 Å, 1 Sn at 2.95 Å and 9 Mg at 2.97 to 3.48 Å", "Mg3": "1 Sn at 2.88 Å, 10 Mg at 3.05 to 3.64 Å and 4 Au (2 at 3.28 and 2 at 3.34 Å)", "Mg6": "1 Au at 2.75 Å, 2 Sn at 2.95 Å and 10 Mg at 2.98 to 3.58 Å", "Mg7": "2 Au at 2.73 Å (115° apart), 8 Mg at 3.05 to 3.33 Å and 2 Sn at 3.07 Å [distorted cuboctahedron]", "Mg8": "1 Au at 2.76 Å, 2 Sn at 2.96 Å and 8 Mg at 2.99 to 3.44 Å", "Au1": "10 Mg (8 at 2.73 to 2.98 and 2 at 3.34 Å)", "Au2": "10 Mg at 2.73 to 3.28 Å", "Sn": "9 Mg at 2.88 to 3.07 Å [2 more Mg at 3.60 Å]"}, "lowest_mixture_of_other_formulas": [{"formula": "Mg3Au", "space_group": "P6_3cm", "share_of_atoms": 0.727, "formation_energy_eV_per_atom": -0.434, "structure_is_from": "the Materials Project"}, {"formula": "Mg2Sn", "space_group": "Fm-3m", "share_of_atoms": 0.273, "formation_energy_eV_per_atom": -0.26, "structure_is_from": "the Materials Project"}], "energy_above_that_mixture_meV_per_atom": 74}, "structure": {"cell": {"a": 15.763, "b": 4.656, "c": 6.856, "beta": 115.48}, "sites": [["Mg", "2a", 0, 0, 0], ["Mg", "2a", 0.0425, 0, 0.5971], ["Mg", "2a", 0.2087, 0, 0.0834], ["Mg", "2a", 0.3732, 0, 0.9272], ["Mg", "2a", 0.4168, 0, 0.4111], ["Mg", "2a", 0.5921, 0, 0.2825], ["Mg", "2a", 0.7069, 0, 0.7947], ["Mg", "2a", 0.8281, 0, 0.5254], ["Au", "2a", 0.5445, 0, 0.8467], ["Au", "2a", 0.8679, 0, 0.1709], ["Sn", "2a", 0.2083, 0, 0.5037]], "relaxed_in": "r²SCAN", "before_relaxation": {"source": "a calculated one from the Alexandria database", "space_group": "P1", "cell": {"a": 4.791, "b": 6.793, "c": 8.262, "alpha": 113.96, "beta": 105.85, "gamma": 91.09}, "sites": [["Mg", "1a", 0, 0, 0], ["Mg", "1a", 0.0357, 0.485, 0.0754], ["Mg", "1a", 0.1373, 0.3347, 0.4116], ["Mg", "1a", 0.3764, 0.8223, 0.7461], ["Mg", "1a", 0.4127, 0.4124, 0.8223], ["Mg", "1a", 0.579, 0.8931, 0.179], ["Mg", "1a", 0.6715, 0.6153, 0.4109], ["Mg", "1a", 0.8093, 0.1244, 0.6411], ["Au", "1a", 0.5457, 0.2401, 0.0839], ["Au", "1a", 0.8784, 0.5671, 0.737], ["Sn", "1a", 0.1895, 0.9072, 0.4102]]}}, "notes_on_the_results": {"notes": ["DFT reaches this structure both by itself and after a learned potential has taken the relaxation's first steps. No distortion of lower symmetry was looked for, except any that an order of spins or orbitals brings, so the crystal may be unstable against one.", "The crystal's relaxation began in space group P1 with 11 atoms in the primitive cell, and ended within 0.03 Å of the higher symmetry of space group Cm.", "No moments survive from a start with parallel spins."]}, "run_times": {"relaxation_and_ground_state": ["The learned potential PET-MAD, first guess at the structure, which DFT may not use (11 atoms): 17 s on 4 vCPUs (AMD EPYC).", "Our DFT code, r²SCAN single point, 2 runs (11 atoms, 45 k-points, spin-polarised): 31 to 49 s each on 4 vCPUs (AMD EPYC).", "Our DFT code, r²SCAN single point, 2 runs (11 atoms, 180 k-points, light settings): 13 s and 19 s (spin-polarised) on 16 vCPUs (AMD EPYC).", "Our DFT code, r²SCAN relaxation, 3 runs (11 atoms): from 15 s (80 k-points, 5 steps) to 51 s (432 k-points, 5 steps) on 16 vCPUs (AMD EPYC), summing to 1.8 min.", "Our DFT code, r²SCAN single point with band energies (11 atoms, 210 k-points, bands at 514 k-points): 35 s on 16 vCPUs (AMD EPYC).", "Our DFT code, r²SCAN single point with density of states (11 atoms, 96 k-points, 768-point k-mesh for the density of states): 18 s on 16 vCPUs (AMD EPYC).", "Our DFT code, r²SCAN+SOC single point with density of states (11 atoms, 96 k-points, 768-point k-mesh for the density of states): 95 s on 16 vCPUs (AMD EPYC).", "Together these used 84 vCPU-minutes."]}}